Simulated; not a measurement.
{"formula": "MgCoF5", "space_group": "P2_1/c", "property": "refractive index and optical absorption", "method": {"name": "r²SCAN+U by independent particles, moved to HSE06's gap, without excitons, local fields, phonons or spin–orbit coupling", "program": "dft", "known_error": "We have no test on magnets, and in our tests on 54 other crystals with direct gaps over 1.2 eV, it missed the refractive index measured below the gap by 3% on average."}, "notes": ["In a magnet one shift for all transitions is crude, and those within an ion's own shell, which colour many such crystals, are missing.", "The onsets share the error of HSE06's gap. In our tests on 44 magnetic insulators of 3d metals, HSE06 missed the measured gap, mostly an edge of absorption, by 0.7 eV on average, and was usually too wide.", "The remaining notes are on the crystal's structure and ground state.", "In our tests on five chlorides and bromides, the gap in r²SCAN with a U was up to 1.5 eV too narrow. We have tested no fluoride, whose gap may be several eV too narrow.", "r²SCAN+U can choose the wrong magnetic order, or give one to a crystal that really has none."], "values": {"refractive_index_at_long_wavelengths": 1.53, "electronic_permittivity": 2.35, "refractive_index_at_589_nm": 1.56, "refractive_index_at_589_nm_by_polarisation": {"along c": 1.51, "perpendicular to the bc plane": 1.57, "along b": 1.59}, "birefringence_at_long_wavelengths": 0.069, "birefringence_at_589_nm": 0.08, "abbe_number": 27, "onset_of_direct_absorption_at_1_per_μm_eV": 4.12, "onset_above_band_gap_eV": 0.04, "onset_of_direct_absorption_at_10_per_μm_eV": 4.72, "direct_absorption_at_589_nm_per_μm": 0, "efficiency_of_an_ideal_solar_cell_0.5_μm_thick_by_direct_absorption_percent": 0.0}, "structure": {"cell": {"a": 5.061, "b": 9.464, "c": 7.321, "beta": 109.31}, "sites": [["Mg", "4e", 0.0254, 0.0142, 0.2299], ["Co", "4e", 0.3943, 0.2416, 0.6234], ["F", "4e", 0.0882, 0.1172, 0.6021], ["F", "4e", 0.1412, 0.1081, 0.0081], ["F", "4e", 0.2938, 0.6405, 0.3378], ["F", "4e", 0.3284, 0.1769, 0.3557], ["F", "4e", 0.3641, 0.5967, 0.7704]], "relaxed_in": "r²SCAN+U (U = 2.3 eV on Co)", "starting_structure": "a calculated one from the Alexandria database"}, "ground_state": {"method": "r²SCAN+U", "program": "dft", "energy_above_hull_meV_per_atom": 48, "magnetic_order": "antiferromagnetic"}, "notes_on_the_results": {"notes": ["Every transition is moved up by 1.64 eV, which makes the least direct gap 4.08 eV, as in HSE06. That is also its band gap.", "The transition across r²SCAN+U's least direct gap, at Γ, is weak: its Kane energy 2|p|²/m is 0.01 eV, as a mean over polarisations. That is summed over the 2 transitions within about 0.03 eV of the lowest. No transition at that point up to 3.0 eV higher has a mean Kane energy of 1 eV.", "Some polarisation reaches 1 per μm at 4.09 eV, and at 4.17 eV all of them do, a spread of 0.08 eV. The first polarisation lies along b and the last at 5° from c, 90° apart.", "Up to 11 eV, the mean ε₂, smoothed by 0.1 eV, has peaks of 1.6 at 5.4 eV, 1.1 at 6.9 eV and 1.6 at 8.3 eV.", "The remaining notes are on the crystal's structure and ground state.", "Another structure of this formula, one built by analogy with a form of ZnCoF₅, in space group P-1, lies 14 meV per atom below the crystal."]}, "run_times": {"this_property": ["HSE06 single point with band energies (28 atoms, 24 k-points, bands at 4 k-points, spin-polarised): 3.7 min on 16 vCPUs (Intel Xeon).", "r²SCAN+U single point with independent-particle optics (28 atoms, 120 k-points, 60-point k-mesh for the optics, 220 bands, k·p interpolation between the k-points, spin-polarised): 2.0 min on 16 vCPUs (AMD EPYC).", "r²SCAN+U single point with independent-particle optics (28 atoms, 120 k-points, 1 k-point for the optics, 59 empty bands, spin-polarised): 2.5 min on 16 vCPUs (AMD EPYC).", "Together these used 2.2 vCPU-hours."]}}